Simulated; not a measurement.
{"property": "hyperfine couplings of a paramagnetic defect, as ESR and ENDOR would see them", "host": "bixbyite Y₂O₃", "formula": "Y2O3", "defect": "Ge on a site of Y", "symbol": "Ge_Y", "charge": 0, "spin_S": "1/2", "lies_on": "site 1 of Y's 2 kinds (6 O at a mean 2.28 Å in the crystal)", "method": "Every coupling is calculated by DFT, and not measured, in the plane-wave PAW program VASP 6.6.1 (a patched build), with the tensors as in Szász, Hornos, Marsman and Gali (Phys. Rev. B 88, 075202). Each is under its method's name: the screened hybrid HSE06; DD-PBE0, an unscreened hybrid with a share of 1/ε∞ = 0.267 of exact exchange (with ε∞ from r²SCAN in our DFT code); the meta-GGA r²SCAN; or the GGA PBEsol. With less exact exchange a trapped carrier tends to spread further. The cell has 160 sites, on r²SCAN's lattice from our DFT code, with the Γ point alone, a cutoff of 400 eV and the PAW files Ge_d_GW, O and Y_sv. The starting structure and the spin came from an earlier search over sites, shapes and spins, in r²SCAN and HSE06 in our DFT code. HSE06 relaxed it at that spin, aiming at forces under 0.05 eV/Å. Each method was then made self-consistent at that one structure and spin, from HSE06's orbitals. The contact term includes VASP's perturbative term for the core's polarisation at O, which VASP finds with a GGA's potential in every method. It leaves out the frozen core's polarisation at Ge and Y. The calculation is scalar-relativistic, with no spin–orbit coupling, and so has no g shift and no orbital term. It has no vibrations either. Nuclear spins, moments and abundances are from EasySpin's table, after Stone (IAEA INDC(NDS)-0658 and 0650).", "lab_check": "For nuclei other than transition-metal guests' own, the method passed its check against 73 measured couplings of 45 centres: HSE06's median error in a coupling's size was 7%, with 65 within 30%. DD-PBE0's was 7%, r²SCAN's 10% and PBEsol's 19%. HSE06's median error in 16 measured quadrupole couplings' sizes was 8%, and 58 of 71 centres had the point group of their source's model. Signs weren't checked, and many of the measured values were read from abstracts or from others' tables. Another 8 measured centres have no finished calculation.", "known_error": "In tests in HSE06 on a few centres, the largest coupling of the atom with the most spin changed by up to 7% in a cell twice as large (5 centres, in SiC, AlN, Si₃N₄ and HfO₂), by up to 3% with a higher cutoff and finer grids (9 centres), and by under 1% when relaxed further (10). In the first two of those tests, weaker couplings changed by up to 11% and 6%. All of those were at the Γ point. For five more centres in smaller cells of InGaZnO₄, In₂O₃ and ZnO, three of them at a mean-value point, the higher cutoff and finer grids changed none by over 4%. In narrower gaps the spin reaches further, and the errors are larger: for Se⁺ in Si, in PBEsol, 512 sites on a mesh changed the nearest Si's coupling by about 20%, and a weaker one by over a factor of two. Each PAW file was tested on a few small radicals or free ions, against all-electron X2C in PySCF in the same functional, with the coupling's operator by our own code. Each isotope below has VASP's error in a for the worst test with s-like spin, and for the worst with pure p or d spin, whose a comes from polarisation alone, where there was such a test. Those errors are percentages of the all-electron HSE06 value, and a positive one lies on the side away from zero. With p or d spin, much of r²SCAN's and PBEsol's difference from HSE06 in a is this error in the core's treatment, so b and the atoms' spins compare the functionals more fairly. The field gradients weren't tested in that way. Quadrupole couplings of B, Zn, Ga, Ge and In may be somewhat off. Searching 61 defects again, with three times the random moves, found a lower state at 7 of their 183 stable charges (4%).", "definitions": "Couplings are for H = S·A·I, with the state's whole spin S, and include the sign of the isotope's magnetic moment. The isotropic part a is the contact term. The axial part b is half of the dipolar principal value of largest size, so an axial tensor has a + 2b along its axis and a − b across it. At g = 2, 28.0 MHz splits a line by 1 mT. Vzz is the electric field gradient's principal value of largest size, and η is |Vxx − Vyy|/|Vzz|. In the methods other than HSE06, b and Vzz are from the principal values whose axes lie nearest to HSE06's. An atom's spin is the net spin, in electrons, of all the space that is nearer to it than to any other atom, so a vacancy's is shared among its neighbours. The parts by angular momentum are those within its PAW sphere, which misses much of a diffuse orbital and can take in some of a neighbour's. Places are in Å from the defect's middle. They and the axes are in the Cartesian frame of the primitive cell below. A small v is a vacancy.", "notes": ["In the search this charge was never the lowest, at any Fermi level in the gap, so it would be seen only out of equilibrium, as after light or irradiation."], "structure_in_HSE06": {"in_words": "One Ge lies on a 6-fold site of Y, with 3 O at 1.89 Å.", "atoms_as_element_x_y_z_spin": ["Ge 0.00 0.00 0.00 0.47", "O 1.11 -0.97 -1.18 0.09", "O -0.97 1.18 -1.10 0.09", "O 1.18 1.11 0.97 0.09", "O -1.77 -1.64 -1.03 0.07", "O 1.03 -1.77 1.64 0.07", "O -1.64 1.03 1.78 0.07"]}, "spin_on_all_atoms_by_element": {"HSE06": {"Ge": 0.47, "O": 0.49, "Y": 0.04}, "DD-PBE0": {"Ge": 0.48, "O": 0.49, "Y": 0.03}, "r²SCAN": {"Ge": 0.46, "O": 0.5, "Y": 0.04}, "PBEsol": {"Ge": 0.41, "O": 0.53, "Y": 0.06}}, "isotopes": {"⁷³Ge": {"I": "9/2", "γ/2π_MHz/T": -1.49, "Q_barn": -0.19, "natural_abundance_percent": 7.73, "tests_on_radicals": {"with s-like spin": {"all_electron_a_in_HSE06_MHz": -209, "VASP's_error_percent": {"HSE06": -3, "r²SCAN": -4, "PBEsol": 0}}, "with pure p spin": {"all_electron_a_in_HSE06_MHz": -60.2, "VASP's_error_percent": {"HSE06": -12, "r²SCAN": -18, "PBEsol": 1}}, "VASP's_error_in_b_in_HSE06_percent": -1}}, "¹⁷O": {"I": "5/2", "γ/2π_MHz/T": -5.774, "Q_barn": -0.0256, "natural_abundance_percent": 0.038, "tests_on_radicals": {"with s-like spin": {"all_electron_a_in_HSE06_MHz": -275, "VASP's_error_percent": {"HSE06": 3, "r²SCAN": 15, "PBEsol": 6}}, "with pure p spin": {"all_electron_a_in_HSE06_MHz": -58.8, "VASP's_error_percent": {"HSE06": 5, "r²SCAN": 69, "PBEsol": 19}}, "VASP's_error_in_b_in_HSE06_percent": 2}}, "⁸⁹Y": {"I": "1/2", "γ/2π_MHz/T": -2.095, "natural_abundance_percent": 100.0, "tests_on_radicals": {"with pure d spin": "none", "with s-like spin": {"all_electron_a_in_HSE06_MHz": -782, "VASP's_error_percent": {"HSE06": 3, "r²SCAN": 4, "PBEsol": 3}}, "VASP's_error_in_b_in_HSE06_percent": 8}}}, "about_the_shells": "No symmetry was imposed on the runs. The approximate point group has those of the crystal's operations that keep the nearby atoms within 0.07 Å (0.2 Å in a flexible network, if its bonds match), and the main spins and their couplings within 15%, in HSE06 or on a mesh if one was run. Spins and tensors are averaged over it, since the supercell and its k-point often have less symmetry than the defect. Where they split like nuclei by more than that, the group found is too low. A shell is the nuclei of one element that lie about as far from the defect's middle and whose principal values match within about 5% of the largest, by symmetry or by chance. Its values are their mean, and its place, neighbours and axis are those of one of them. Only the defect's own atoms, those with the most spin and the most strongly coupled are given, and none that lies nearly as close to the defect's image in the next cell. The values are for one frozen structure, whose spin can be gathered on fewer atoms than ESR finds. A real centre that hops or tunnels between like distortions shows their average, and one on another of the host's sites may differ.", "approximate_point_group": "C3", "shells": [{"nucleus": "⁷³Ge", "count": 1, "role": "the defect's own and the one with the most spin in HSE06", "place_Å": "0.00 0.00 0.00", "neighbours": "3 O at 1.89 Å", "spin_on_each_atom": {"HSE06": 0.475, "DD-PBE0": 0.476, "r²SCAN": 0.462, "PBEsol": 0.413}, "spin_in_its_sphere_in_HSE06": {"s": 0.265, "p": 0.121, "d": 0.003}, "isotropic_a_MHz": {"HSE06": -951, "DD-PBE0": -960, "r²SCAN": -916, "PBEsol": -857}, "axial_b_MHz": {"HSE06": -14.5, "DD-PBE0": -14.7, "r²SCAN": -14.1, "PBEsol": -11.4}, "principal_values_in_HSE06_MHz": [-980, -937, -937], "axis_of_b_in_HSE06": "0.58 0.58 -0.58", "quadrupole_coupling_eQVzz/h_MHz": {"HSE06": 5.38, "DD-PBE0": 5.64, "r²SCAN": 6.76, "PBEsol": -2.04}, "η_in_HSE06": 0.0}, {"nucleus": "¹⁷O", "count": 3, "place_Å": "-0.97 1.18 -1.10", "from_the_nearest_atom_with_the_most_spin_Å": 1.89, "neighbours": "1 Ge at 1.89 Å and 3 Y at 2.35 to 2.46 Å", "spin_on_each_atom": {"HSE06": 0.086, "DD-PBE0": 0.086, "r²SCAN": 0.084, "PBEsol": 0.086}, "spin_in_its_sphere_in_HSE06": {"s": 0.006, "p": 0.066}, "isotropic_a_MHz": {"HSE06": -52.0, "DD-PBE0": -52.6, "r²SCAN": -52.2, "PBEsol": -49.0}, "core's_part_of_a_in_HSE06_MHz": 10.5, "axial_b_MHz": {"HSE06": -13.7, "DD-PBE0": -13.8, "r²SCAN": -13.4, "PBEsol": -12.6}, "principal_values_in_HSE06_MHz": [-79.4, -38.4, -38.2], "axis_of_b_in_HSE06": "-0.24 0.69 -0.68", "quadrupole_coupling_eQVzz/h_MHz": {"HSE06": -4.97, "DD-PBE0": -4.98, "r²SCAN": -4.89, "PBEsol": -4.64}, "η_in_HSE06": 0.2}, {"nucleus": "¹⁷O", "count": 3, "place_Å": "1.03 -1.77 1.64", "from_the_nearest_atom_with_the_most_spin_Å": 2.62, "neighbours": "3 Y at 2.17 to 2.23 Å", "spin_on_each_atom": {"HSE06": 0.066, "DD-PBE0": 0.066, "r²SCAN": 0.067, "PBEsol": 0.068}, "spin_in_its_sphere_in_HSE06": {"s": 0.005, "p": 0.042}, "isotropic_a_MHz": {"HSE06": -38.3, "DD-PBE0": -38.8, "r²SCAN": -41.7, "PBEsol": -32.2}, "core's_part_of_a_in_HSE06_MHz": 6.53, "axial_b_MHz": {"HSE06": -8.5, "DD-PBE0": -8.55, "r²SCAN": -8.85, "PBEsol": -8.23}, "principal_values_in_HSE06_MHz": [-55.3, -29.8, -29.8], "axis_of_b_in_HSE06": "0.67 -0.54 0.51", "quadrupole_coupling_eQVzz/h_MHz": {"HSE06": -1.83, "DD-PBE0": -1.84, "r²SCAN": -1.98, "PBEsol": -1.99}, "η_in_HSE06": 0.11}, {"nucleus": "⁸⁹Y", "count": 3, "place_Å": "2.85 -0.12 -2.49", "from_the_nearest_atom_with_the_most_spin_Å": 3.79, "neighbours": "6 O at 2.24 to 2.35 Å", "spin_on_each_atom": {"HSE06": 0.005, "DD-PBE0": 0.005, "r²SCAN": 0.006, "PBEsol": 0.007}, "spin_in_its_sphere_in_HSE06": {"s": 0.001, "p": 0.003, "d": 0.004, "f": 0.001}, "isotropic_a_MHz": {"HSE06": -5.43, "DD-PBE0": -5.36, "r²SCAN": -5.95, "PBEsol": -6.79}, "axial_b_MHz": {"HSE06": -0.61, "DD-PBE0": -0.61, "r²SCAN": -0.67, "PBEsol": -0.69}, "principal_values_in_HSE06_MHz": [-6.65, -4.84, -4.81], "axis_of_b_in_HSE06": "0.71 0.61 -0.35"}, {"nucleus": "⁸⁹Y", "count": 3, "place_Å": "-0.15 -5.45 0.16", "from_the_nearest_atom_with_the_most_spin_Å": 5.45, "neighbours": "6 O at 2.27 to 2.32 Å", "spin_on_each_atom": {"HSE06": 0.0, "DD-PBE0": 0.0, "r²SCAN": 0.0, "PBEsol": 0.001}, "isotropic_a_MHz": {"HSE06": -0.84, "DD-PBE0": -0.81, "r²SCAN": -1.06, "PBEsol": -1.56}, "axial_b_MHz": {"HSE06": -0.04, "DD-PBE0": -0.04, "r²SCAN": -0.04, "PBEsol": -0.05}, "principal_values_in_HSE06_MHz": [-0.92, -0.8, -0.79]}, {"nucleus": "⁸⁹Y", "count": 3, "place_Å": "5.16 -0.15 0.15", "from_the_nearest_atom_with_the_most_spin_Å": 5.17, "neighbours": "6 O at 2.26 to 2.31 Å", "spin_on_each_atom": {"HSE06": 0.0, "DD-PBE0": 0.0, "r²SCAN": 0.001, "PBEsol": 0.001}, "isotropic_a_MHz": {"HSE06": -0.52, "DD-PBE0": -0.49, "r²SCAN": -0.66, "PBEsol": -1.03}, "axial_b_MHz": {"HSE06": -0.03, "DD-PBE0": -0.03, "r²SCAN": -0.03, "PBEsol": -0.03}, "principal_values_in_HSE06_MHz": [-0.57, -0.51, -0.47]}, {"nucleus": "⁸⁹Y", "count": 3, "place_Å": "-2.81 -3.15 0.15", "from_the_nearest_atom_with_the_most_spin_Å": 4.22, "neighbours": "6 O at 2.18 to 2.36 Å", "spin_on_each_atom": {"HSE06": 0.0, "DD-PBE0": 0.0, "r²SCAN": 0.001, "PBEsol": 0.001}, "isotropic_a_MHz": {"HSE06": -0.34, "DD-PBE0": -0.33, "r²SCAN": -0.28, "PBEsol": -0.62}, "axial_b_MHz": {"HSE06": -0.09, "DD-PBE0": -0.09, "r²SCAN": -0.1, "PBEsol": -0.09}, "principal_values_in_HSE06_MHz": [-0.51, -0.28, -0.23], "axis_of_b_in_HSE06": "0.14 0.71 -0.69"}], "agreement_between_methods": {"about": "Each is against HSE06. The overlap is 1 − Σ|s − s′|/Σ(|s| + |s′|) over all atoms, and is 1 where their spins are the same. The counts and the mean are over the shells above that have a principal value of 5 MHz or more in HSE06, and the mean is of the changes' sizes, in the principal value whose axis lies nearest to that of HSE06's largest. DD-PBE0 has nearly HSE06's share of exact exchange in this host, so their agreement is little test.", "DD-PBE0": {"overlap_of_the_atoms'_spins": 1.0, "shells_with_the_same_sign_of_a": "4 of 4", "same_strongest_shell": true, "mean_change_in_the_largest_principal_value_percent": 1}, "r²SCAN": {"overlap_of_the_atoms'_spins": 0.98, "shells_with_the_same_sign_of_a": "4 of 4", "same_strongest_shell": true, "mean_change_in_the_largest_principal_value_percent": 5}, "PBEsol": {"overlap_of_the_atoms'_spins": 0.94, "shells_with_the_same_sign_of_a": "4 of 4", "same_strongest_shell": true, "mean_change_in_the_largest_principal_value_percent": 13}}, "host_crystal": {"space_group": "Ia-3", "primitive_cell_Å": ["5.3045 5.3045 5.3045", "5.3045 -5.3045 -5.3045", "-5.3045 5.3045 -5.3045"], "supercell_matrix": [[-1, 1, 0], [0, -1, 1], [1, 2, 1]], "nearest_image_Å": 15}, "run_times": ["a rough start in PBEsol or PBEsol+U, an HSE06 relaxation, and the couplings in HSE06 and then in the three other methods, in VASP (160 atoms): 5,290 s on 32 vCPUs (Intel Xeon)."]}